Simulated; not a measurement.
{"formula": "NiGaTeO6", "space_group": "P-31c", "property": "effective masses", "method": {"name": "r²SCAN+U without spin–orbit coupling or phonons, as the bare bands' conductivity masses, averaged over each edge's carriers at 300 K", "program": "The DFT code and BoltzTraP2 26.3.1"}, "notes": ["A carrier's mass is the harmonic mean over directions.", "The distance to the next band is the least at one k-point, among the states within 0.1 eV of the edge.", "The masses are averaged over magnetic domains.", "The moments are held in their order, which a real crystal may have lost at 300 K. Another order, even of nearly the same energy, can halve or double a heavy mass.", "These masses can depend strongly on the U, and with the same U two codes differed by a quarter in one of our tests. Real carriers in such a crystal may hop as small polarons, which are left out.", "The remaining notes are on the crystal's structure and ground state.", "In our tests on oxides, the gap in r²SCAN with a U missed measured ones by 0.5 eV on average, and was about as often too wide as too narrow.", "r²SCAN+U can choose the wrong magnetic order, or give one to a crystal that really has none."], "caution": "Some of these results are doubtful; see the notes after them.", "values": {"electron_mass_mₑ": 6.7, "electron_masses_by_direction_mₑ": {"in the ab plane": 6.2, "along c": 8.0}, "electron_density_of_states_mass_mₑ": 6.6, "effective_density_of_conduction_states_at_300_K_per_cm3": 4.2e+20, "distance_to_the_next_conduction_band_of_its_spin_eV": 0.0, "hole_mass_mₑ": 2.0, "hole_masses_by_direction_mₑ": {"in the ab plane": 3.9, "along c": 1.0}, "hole_density_of_states_mass_mₑ": 2.6, "effective_density_of_valence_states_at_300_K_per_cm3": 1e+20, "distance_to_the_next_valence_band_of_its_spin_eV": 0.0}, "structure": {"cell": {"a": 5.076, "c": 8.599}, "sites": [["Ni", "2b", 0, 0, 0], ["Ga", "2c", "1/3", "2/3", 0.25], ["Te", "2d", "2/3", "1/3", 0.25], ["O", "12i", 0.0069, 0.3515, 0.6294]], "relaxed_in": "r²SCAN+U (U = 2.4 eV on Ni)", "starting_structure": "a calculated one from the Alexandria database"}, "ground_state": {"method": "r²SCAN+U", "program": "dft", "energy_above_hull_meV_per_atom": 145, "magnetic_order": "antiferromagnetic"}, "notes_on_the_results": {"notes": ["The gap of these bands, 0.24 eV, is well under HSE06's, 0.98, but HSE06 can overstate the gaps of such compounds, so either may be the nearer.", "The real crystal may be a metal, without these band edges.", "The magnetic cell is twice as large as the crystal's primitive cell. That folds the bands, so the next band can be the same one, brought from another wavevector.", "The remaining notes are on the crystal's structure and ground state.", "In its magnetic order, a distortion strains the crystal by up to 2.8% and shifts atoms by up to 0.08 Å, which is averaged out in the structure that is given.", "The ground state's band edges weren't searched for again with spin–orbit coupling, so its gap with that may be too wide."], "on_the_method": {"known_error": "We have no test on magnets or on bands as narrow as its electrons', whose masses depend strongly on the functional and the U, and whose real carriers often hop as small polarons."}}, "run_times": {"this_property": ["r²SCAN+U single point with band energies, 5 runs (36 atoms, 384 k-points, spin-polarised): from 1.9 min (bands at 48 k-points) to 3.9 min (bands at 320 k-points) on 16 vCPUs (AMD EPYC), summing to 16 min.", "BoltzTraP2, band interpolation and Boltzmann transport (36 atoms, 16 bands, 503 irreducible k-points): 8 s on 4 vCPUs (AMD EPYC).", "Together these used 4.1 vCPU-hours."]}}